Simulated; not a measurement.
{"series": "On HfF₄(100), one Hf atom takes one acac after another", "what_changes": "their number", "about": "These values are gathered from the members' own records, and the series may have further members that aren't given here. A pair of members is compared in the methods that have both. The methods disagree on it if two put it in opposite orders, each by more than any stated margin, and it's otherwise too close to tell if one is within that margin. Signs are counted likewise. A percentage is null where the mean size is within the margin. Agreement between methods doesn't show that they're right.", "quantities": [{"quantity": "the energy to take up the last ligand from its acid, in eV", "methods_and_checks": ["A model of a step in thermal atomic layer etching. Materials and reagents are varied systematically, so this pair needn't be a known or workable etch. Each value is the energy of its equation's right side less the left, so a large positive one is a very unfavourable step. What isn't in square brackets is a gas. Each gas is the one written molecule, though some would condense or form dimers, as those of Al and Ga do strongly. Plane-wave PAW DFT, with no zero-point terms. Learned potentials proposed the structures, r²SCAN+rVV10 converged them, and any other method is a single point on those. RPBE has no dispersion term, so can put a state that dispersion binds, as it does a large adsorbed molecule, far too high. This sort missed our check against the temperatures at which chlorosilanes and TiCl₄ begin to etch fluoride powders, which tests only an order. Over 17 cases, the energy of an atom's whole removal from one flat face in r²SCAN+rVV10 put 28 of 38 like pairs (74%) in the measured order, where the mark was 75% and chance gives 50%. Those cases rest on seven slabs, and no other ligand or sort of surface was tested. With two or more ligands on the atom, one search alone can miss a far lower form. "], "members": [{"member": "1", "note": "[surface] + Hacac → [Hf with 1 acac] + HF. acac is acetylacetonate.", "r²SCAN+rVV10": -1.25, "HSE06-D3(BJ)": -1.23, "rev-vdW-DF2": -1.0, "RPBE": -0.09, "ωB97M-V": -1.35}, {"member": "2", "note": "[Hf with 1 acac] + Hacac → [Hf with 2 acac] + HF. acac is acetylacetonate. Its own record lists a doubt.", "r²SCAN+rVV10": -0.5, "HSE06-D3(BJ)": -0.46, "rev-vdW-DF2": -0.22, "RPBE": 1.15, "ωB97M-V": -0.63}, {"member": "3", "note": "[Hf with 2 acac] + Hacac → [Hf with 3 acac] + HF. acac is acetylacetonate. By a learned potential, the surface with 3 acac on its Hf atom and 3 F fewer is metastable by about 0.3 eV. Its own record lists a doubt.", "r²SCAN+rVV10": 0.26, "HSE06-D3(BJ)": 0.32, "rev-vdW-DF2": 0.47, "RPBE": 1.81, "ωB97M-V": 0.09}, {"member": "4", "note": "[Hf with 3 acac] + Hacac → [Hf with 4 acac] + HF. With 4 acac, the Hf atom has moved 2.8 Å from its site, and is already partly removed. acac is acetylacetonate. By a learned potential, the surface with 4 acac on its Hf atom and 4 F fewer is metastable by about 1.5 eV. Its own record lists a doubt.", "r²SCAN+rVV10": 0.9, "HSE06-D3(BJ)": 0.95, "rev-vdW-DF2": 0.74, "RPBE": 1.5, "ωB97M-V": 0.71}], "agreement": {"margin": 0.03, "all methods but RPBE": {"on_each_member's_sign": {"agree": 4, "disagree": 0}, "on_each_pair's_order": {"agree": 6, "disagree": 0}}, "all methods": {"on_each_member's_sign": {"agree": 3, "disagree": 1}, "on_each_pair's_order": {"agree": 5, "disagree": 1}}, "HSE06-D3(BJ) against r²SCAN+rVV10": {"on_each_member's_sign": {"agree": 4, "disagree": 0}, "on_each_pair's_order": {"agree": 6, "disagree": 0}, "mean_difference": 0.0425, "mean_absolute_difference_as_percent_of_the_mean_size": 5.8, "mean_absolute_difference_in_changes_between_members_as_percent_of_their_mean_size": 1.8}, "rev-vdW-DF2 against r²SCAN+rVV10": {"on_each_member's_sign": {"agree": 4, "disagree": 0}, "on_each_pair's_order": {"agree": 6, "disagree": 0}, "mean_difference": 0.145, "mean_absolute_difference_as_percent_of_the_mean_size": 30.9, "mean_absolute_difference_in_changes_between_members_as_percent_of_their_mean_size": 18.9}, "ωB97M-V against r²SCAN+rVV10": {"on_each_member's_sign": {"agree": 4, "disagree": 0}, "on_each_pair's_order": {"agree": 6, "disagree": 0}, "mean_difference": -0.148, "mean_absolute_difference_as_percent_of_the_mean_size": 20.3, "mean_absolute_difference_in_changes_between_members_as_percent_of_their_mean_size": 4.3}, "RPBE against r²SCAN+rVV10": {"on_each_member's_sign": {"agree": 3, "disagree": 1}, "on_each_pair's_order": {"agree": 5, "disagree": 1}, "mean_difference": 1.24, "mean_absolute_difference_as_percent_of_the_mean_size": 170.4, "mean_absolute_difference_in_changes_between_members_as_percent_of_their_mean_size": 49.1}}}, {"quantity": "the energy for the atom to leave with its ligands, in eV", "methods_and_checks": ["A model of a step in thermal atomic layer etching. Materials and reagents are varied systematically, so this pair needn't be a known or workable etch. Each value is the energy of its equation's right side less the left, so a large positive one is a very unfavourable step. What isn't in square brackets is a gas. Each gas is the one written molecule, though some would condense or form dimers, as those of Al and Ga do strongly. Plane-wave PAW DFT, with no zero-point terms. Learned potentials proposed the structures, r²SCAN+rVV10 converged them, and any other method is a single point on those. RPBE has no dispersion term, so can put a state that dispersion binds, as it does a large adsorbed molecule, far too high. This sort missed our check against the temperatures at which chlorosilanes and TiCl₄ begin to etch fluoride powders, which tests only an order. Over 17 cases, the energy of an atom's whole removal from one flat face in r²SCAN+rVV10 put 28 of 38 like pairs (74%) in the measured order, where the mark was 75% and chance gives 50%. Those cases rest on seven slabs, and no other ligand or sort of surface was tested. With two or more ligands on the atom, one search alone can miss a far lower form. "], "members": [{"member": "1", "note": "[Hf with 1 acac] → [vacancy] + HfF₃(acac).", "r²SCAN+rVV10": 4.6, "HSE06-D3(BJ)": 4.16, "rev-vdW-DF2": 3.51, "RPBE": 0.94, "ωB97M-V": 4.66}, {"member": "2", "note": "[Hf with 2 acac] → [vacancy] + HfF₂(acac)₂. Its own record lists a doubt.", "r²SCAN+rVV10": 4.82, "HSE06-D3(BJ)": 4.36, "rev-vdW-DF2": 3.55, "RPBE": -0.08, "ωB97M-V": 4.91}, {"member": "3", "note": "[Hf with 3 acac] → [vacancy] + HfF(acac)₃. By a learned potential, the surface with 3 acac on its Hf atom and 3 F fewer is metastable by about 0.3 eV. Its own record lists a doubt.", "r²SCAN+rVV10": 4.83, "HSE06-D3(BJ)": 4.36, "rev-vdW-DF2": 3.44, "RPBE": -1.09, "ωB97M-V": 5.02}, {"member": "4", "note": "[Hf with 4 acac] → [vacancy] + Hf(acac)₄. With 4 acac, the Hf atom has moved 2.8 Å from its site, and is already partly removed. By a learned potential, the surface with 4 acac on its Hf atom and 4 F fewer is metastable by about 1.5 eV. Its own record lists a doubt.", "r²SCAN+rVV10": 4.19, "HSE06-D3(BJ)": 3.71, "rev-vdW-DF2": 3.04, "RPBE": -1.68, "ωB97M-V": 4.43}], "agreement": {"margin": 0.03, "all methods but RPBE": {"on_each_member's_sign": {"agree": 4, "disagree": 0}, "on_each_pair's_order": {"agree": 4, "disagree": 2}}, "all methods": {"on_each_member's_sign": {"agree": 1, "disagree": 3}, "on_each_pair's_order": {"agree": 3, "disagree": 3}}, "HSE06-D3(BJ) against r²SCAN+rVV10": {"on_each_member's_sign": {"agree": 4, "disagree": 0}, "on_each_pair's_order": {"agree": 5, "disagree": 0, "too_close_to_tell": 1}, "mean_difference": -0.462, "mean_absolute_difference_as_percent_of_the_mean_size": 10.0, "mean_absolute_difference_in_changes_between_members_as_percent_of_their_mean_size": 6.1}, "rev-vdW-DF2 against r²SCAN+rVV10": {"on_each_member's_sign": {"agree": 4, "disagree": 0}, "on_each_pair's_order": {"agree": 4, "disagree": 1, "too_close_to_tell": 1}, "mean_difference": -1.23, "mean_absolute_difference_as_percent_of_the_mean_size": 26.6, "mean_absolute_difference_in_changes_between_members_as_percent_of_their_mean_size": 47.7}, "ωB97M-V against r²SCAN+rVV10": {"on_each_member's_sign": {"agree": 4, "disagree": 0}, "on_each_pair's_order": {"agree": 5, "disagree": 0, "too_close_to_tell": 1}, "mean_difference": 0.145, "mean_absolute_difference_as_percent_of_the_mean_size": 3.1, "mean_absolute_difference_in_changes_between_members_as_percent_of_their_mean_size": 29.9}, "RPBE against r²SCAN+rVV10": {"on_each_member's_sign": {"agree": 1, "disagree": 3}, "on_each_pair's_order": {"agree": 3, "disagree": 2, "too_close_to_tell": 1}, "mean_difference": -5.09, "mean_absolute_difference_as_percent_of_the_mean_size": 110.4, "mean_absolute_difference_in_changes_between_members_as_percent_of_their_mean_size": 362.1}}}, {"quantity": "the energy of the whole removal from this site, in eV", "methods_and_checks": ["A model of a step in thermal atomic layer etching. Materials and reagents are varied systematically, so this pair needn't be a known or workable etch. Each value is the energy of its equation's right side less the left, so a large positive one is a very unfavourable step. What isn't in square brackets is a gas. Each gas is the one written molecule, though some would condense or form dimers, as those of Al and Ga do strongly. Plane-wave PAW DFT, with no zero-point terms. Learned potentials proposed the structures, r²SCAN+rVV10 converged them, and any other method is a single point on those. RPBE has no dispersion term, so can put a state that dispersion binds, as it does a large adsorbed molecule, far too high. This sort missed our check against the temperatures at which chlorosilanes and TiCl₄ begin to etch fluoride powders, which tests only an order. Over 17 cases, the energy of an atom's whole removal from one flat face in r²SCAN+rVV10 put 28 of 38 like pairs (74%) in the measured order, where the mark was 75% and chance gives 50%. Those cases rest on seven slabs, and no other ligand or sort of surface was tested. With two or more ligands on the atom, one search alone can miss a far lower form. "], "members": [{"member": "1", "note": "[surface] + Hacac → [vacancy] + HfF₃(acac) + HF.", "r²SCAN+rVV10": 3.35, "HSE06-D3(BJ)": 2.93, "rev-vdW-DF2": 2.52, "RPBE": 0.85, "ωB97M-V": 3.31}, {"member": "2", "note": "[surface] + 2 Hacac → [vacancy] + HfF₂(acac)₂ + 2 HF. Its own record lists a doubt.", "r²SCAN+rVV10": 3.07, "HSE06-D3(BJ)": 2.67, "rev-vdW-DF2": 2.34, "RPBE": 0.99, "ωB97M-V": 2.93}, {"member": "3", "note": "[surface] + 3 Hacac → [vacancy] + HfF(acac)₃ + 3 HF. Its own record lists a doubt.", "r²SCAN+rVV10": 3.33, "HSE06-D3(BJ)": 2.99, "rev-vdW-DF2": 2.7, "RPBE": 1.78, "ωB97M-V": 3.12}, {"member": "4", "note": "[surface] + 4 Hacac → [vacancy] + Hf(acac)₄ + 4 HF. Its own record lists a doubt.", "r²SCAN+rVV10": 3.6, "HSE06-D3(BJ)": 3.29, "rev-vdW-DF2": 3.04, "RPBE": 2.69, "ωB97M-V": 3.24}], "agreement": {"margin": 0.03, "all methods but RPBE": {"on_each_member's_sign": {"agree": 4, "disagree": 0}, "on_each_pair's_order": {"agree": 4, "disagree": 2}}, "all methods": {"on_each_member's_sign": {"agree": 4, "disagree": 0}, "on_each_pair's_order": {"agree": 3, "disagree": 3}}, "HSE06-D3(BJ) against r²SCAN+rVV10": {"on_each_member's_sign": {"agree": 4, "disagree": 0}, "on_each_pair's_order": {"agree": 5, "disagree": 0, "too_close_to_tell": 1}, "mean_difference": -0.367, "mean_absolute_difference_as_percent_of_the_mean_size": 11.0, "mean_absolute_difference_in_changes_between_members_as_percent_of_their_mean_size": 24.2}, "rev-vdW-DF2 against r²SCAN+rVV10": {"on_each_member's_sign": {"agree": 4, "disagree": 0}, "on_each_pair's_order": {"agree": 5, "disagree": 0, "too_close_to_tell": 1}, "mean_difference": -0.688, "mean_absolute_difference_as_percent_of_the_mean_size": 20.6, "mean_absolute_difference_in_changes_between_members_as_percent_of_their_mean_size": 56.5}, "ωB97M-V against r²SCAN+rVV10": {"on_each_member's_sign": {"agree": 4, "disagree": 0}, "on_each_pair's_order": {"agree": 4, "disagree": 1, "too_close_to_tell": 1}, "mean_difference": -0.187, "mean_absolute_difference_as_percent_of_the_mean_size": 5.6, "mean_absolute_difference_in_changes_between_members_as_percent_of_their_mean_size": 64.0}, "RPBE against r²SCAN+rVV10": {"on_each_member's_sign": {"agree": 4, "disagree": 0}, "on_each_pair's_order": {"agree": 4, "disagree": 1, "too_close_to_tell": 1}, "mean_difference": -1.76, "mean_absolute_difference_as_percent_of_the_mean_size": 52.7, "mean_absolute_difference_in_changes_between_members_as_percent_of_their_mean_size": 329.2}}}, {"quantity": "the energy of the whole removal from the bulk crystal, in eV", "methods_and_checks": ["A model of a step in thermal atomic layer etching. Materials and reagents are varied systematically, so this pair needn't be a known or workable etch. Each value is the energy of its equation's right side less the left, so a large positive one is a very unfavourable step. What isn't in square brackets is a gas. Each gas is the one written molecule, though some would condense or form dimers, as those of Al and Ga do strongly. Plane-wave PAW DFT, with no zero-point terms. Learned potentials proposed the structures, r²SCAN+rVV10 converged them, and any other method is a single point on those. RPBE has no dispersion term, so can put a state that dispersion binds, as it does a large adsorbed molecule, far too high. This sort missed our check against the temperatures at which chlorosilanes and TiCl₄ begin to etch fluoride powders, which tests only an order. Over 17 cases, the energy of an atom's whole removal from one flat face in r²SCAN+rVV10 put 28 of 38 like pairs (74%) in the measured order, where the mark was 75% and chance gives 50%. Those cases rest on seven slabs, and no other ligand or sort of surface was tested. With two or more ligands on the atom, one search alone can miss a far lower form. "], "members": [{"member": "1", "note": "[Hf's share of the crystal] + Hacac → HfF₃(acac) + HF.", "r²SCAN+rVV10": 2.43, "HSE06-D3(BJ)": 2.09, "rev-vdW-DF2": 1.8, "RPBE": 0.53, "ωB97M-V": 2.39}, {"member": "2", "note": "[Hf's share of the crystal] + 2 Hacac → HfF₂(acac)₂ + 2 HF. Its own record lists a doubt.", "r²SCAN+rVV10": 2.15, "HSE06-D3(BJ)": 1.83, "rev-vdW-DF2": 1.63, "RPBE": 0.67, "ωB97M-V": 2.01}, {"member": "3", "note": "[Hf's share of the crystal] + 3 Hacac → HfF(acac)₃ + 3 HF. Its own record lists a doubt.", "r²SCAN+rVV10": 2.41, "HSE06-D3(BJ)": 2.14, "rev-vdW-DF2": 1.99, "RPBE": 1.46, "ωB97M-V": 2.21}, {"member": "4", "note": "[Hf's share of the crystal] + 4 Hacac → Hf(acac)₄ + 4 HF. Its own record lists a doubt.", "r²SCAN+rVV10": 2.68, "HSE06-D3(BJ)": 2.44, "rev-vdW-DF2": 2.33, "RPBE": 2.37, "ωB97M-V": 2.33}], "agreement": {"margin": 0.03, "all methods but RPBE": {"on_each_member's_sign": {"agree": 4, "disagree": 0}, "on_each_pair's_order": {"agree": 4, "disagree": 2}}, "all methods": {"on_each_member's_sign": {"agree": 4, "disagree": 0}, "on_each_pair's_order": {"agree": 3, "disagree": 3}}, "HSE06-D3(BJ) against r²SCAN+rVV10": {"on_each_member's_sign": {"agree": 4, "disagree": 0}, "on_each_pair's_order": {"agree": 5, "disagree": 0, "too_close_to_tell": 1}, "mean_difference": -0.293, "mean_absolute_difference_as_percent_of_the_mean_size": 12.1, "mean_absolute_difference_in_changes_between_members_as_percent_of_their_mean_size": 21.7}, "rev-vdW-DF2 against r²SCAN+rVV10": {"on_each_member's_sign": {"agree": 4, "disagree": 0}, "on_each_pair's_order": {"agree": 5, "disagree": 0, "too_close_to_tell": 1}, "mean_difference": -0.48, "mean_absolute_difference_as_percent_of_the_mean_size": 19.9, "mean_absolute_difference_in_changes_between_members_as_percent_of_their_mean_size": 58.4}, "ωB97M-V against r²SCAN+rVV10": {"on_each_member's_sign": {"agree": 4, "disagree": 0}, "on_each_pair's_order": {"agree": 4, "disagree": 1, "too_close_to_tell": 1}, "mean_difference": -0.183, "mean_absolute_difference_as_percent_of_the_mean_size": 7.5, "mean_absolute_difference_in_changes_between_members_as_percent_of_their_mean_size": 61.5}, "RPBE against r²SCAN+rVV10": {"on_each_member's_sign": {"agree": 4, "disagree": 0}, "on_each_pair's_order": {"agree": 4, "disagree": 1, "too_close_to_tell": 1}, "mean_difference": -1.16, "mean_absolute_difference_as_percent_of_the_mean_size": 48.0, "mean_absolute_difference_in_changes_between_members_as_percent_of_their_mean_size": 329.2}}}, {"quantity": "the energy to take up the last ligand from another reagent, in eV", "methods_and_checks": ["A model of a step in thermal atomic layer etching. Materials and reagents are varied systematically, so this pair needn't be a known or workable etch. Each value is the energy of its equation's right side less the left, so a large positive one is a very unfavourable step. What isn't in square brackets is a gas. Each gas is the one written molecule, though some would condense or form dimers, as those of Al and Ga do strongly. Plane-wave PAW DFT, with no zero-point terms. Learned potentials proposed the structures, r²SCAN+rVV10 converged them, and any other method is a single point on those. RPBE has no dispersion term, so can put a state that dispersion binds, as it does a large adsorbed molecule, far too high. This sort missed our check against the temperatures at which chlorosilanes and TiCl₄ begin to etch fluoride powders, which tests only an order. Over 17 cases, the energy of an atom's whole removal from one flat face in r²SCAN+rVV10 put 28 of 38 like pairs (74%) in the measured order, where the mark was 75% and chance gives 50%. Those cases rest on seven slabs, and no other ligand or sort of surface was tested. With two or more ligands on the atom, one search alone can miss a far lower form. "], "members": [{"member": "1", "note": "[surface] + Sn(acac)₂ → [Hf with 1 acac] + SnF(acac).", "r²SCAN+rVV10": -1.48, "HSE06-D3(BJ)": -1.46, "rev-vdW-DF2": -1.26, "RPBE": -0.65, "ωB97M-V": -1.5}, {"member": "2", "note": "[Hf with 1 acac] + Sn(acac)₂ → [Hf with 2 acac] + SnF(acac). Its own record lists a doubt.", "r²SCAN+rVV10": -0.73, "HSE06-D3(BJ)": -0.69, "rev-vdW-DF2": -0.48, "RPBE": 0.58, "ωB97M-V": -0.78}, {"member": "3", "note": "[Hf with 2 acac] + Sn(acac)₂ → [Hf with 3 acac] + SnF(acac). By a learned potential, the surface with 3 acac on its Hf atom and 3 F fewer is metastable by about 0.3 eV. Its own record lists a doubt.", "r²SCAN+rVV10": 0.03, "HSE06-D3(BJ)": 0.09, "rev-vdW-DF2": 0.21, "RPBE": 1.24, "ωB97M-V": -0.06}, {"member": "4", "note": "[Hf with 3 acac] + Sn(acac)₂ → [Hf with 4 acac] + SnF(acac). With 4 acac, the Hf atom has moved 2.8 Å from its site, and is already partly removed. By a learned potential, the surface with 4 acac on its Hf atom and 4 F fewer is metastable by about 1.5 eV. Its own record lists a doubt.", "r²SCAN+rVV10": 0.68, "HSE06-D3(BJ)": 0.72, "rev-vdW-DF2": 0.48, "RPBE": 0.94, "ωB97M-V": 0.56}], "agreement": {"margin": 0.03, "all methods but RPBE": {"on_each_member's_sign": {"agree": 3, "disagree": 1}, "on_each_pair's_order": {"agree": 6, "disagree": 0}}, "all methods": {"on_each_member's_sign": {"agree": 2, "disagree": 2}, "on_each_pair's_order": {"agree": 5, "disagree": 1}}, "HSE06-D3(BJ) against r²SCAN+rVV10": {"on_each_member's_sign": {"agree": 3, "disagree": 0, "too_close_to_tell": 1}, "on_each_pair's_order": {"agree": 6, "disagree": 0}, "mean_difference": 0.04, "mean_absolute_difference_as_percent_of_the_mean_size": 5.5, "mean_absolute_difference_in_changes_between_members_as_percent_of_their_mean_size": 1.7}, "rev-vdW-DF2 against r²SCAN+rVV10": {"on_each_member's_sign": {"agree": 3, "disagree": 0, "too_close_to_tell": 1}, "on_each_pair's_order": {"agree": 6, "disagree": 0}, "mean_difference": 0.112, "mean_absolute_difference_as_percent_of_the_mean_size": 29.1, "mean_absolute_difference_in_changes_between_members_as_percent_of_their_mean_size": 19.2}, "ωB97M-V against r²SCAN+rVV10": {"on_each_member's_sign": {"agree": 3, "disagree": 0, "too_close_to_tell": 1}, "on_each_pair's_order": {"agree": 6, "disagree": 0}, "mean_difference": -0.07, "mean_absolute_difference_as_percent_of_the_mean_size": 9.6, "mean_absolute_difference_in_changes_between_members_as_percent_of_their_mean_size": 4.7}, "RPBE against r²SCAN+rVV10": {"on_each_member's_sign": {"agree": 2, "disagree": 1, "too_close_to_tell": 1}, "on_each_pair's_order": {"agree": 5, "disagree": 1}, "mean_difference": 0.902, "mean_absolute_difference_as_percent_of_the_mean_size": 123.6, "mean_absolute_difference_in_changes_between_members_as_percent_of_their_mean_size": 48.8}}}, {"quantity": "the energy of the whole removal from this site by that reagent, in eV", "methods_and_checks": ["A model of a step in thermal atomic layer etching. Materials and reagents are varied systematically, so this pair needn't be a known or workable etch. Each value is the energy of its equation's right side less the left, so a large positive one is a very unfavourable step. What isn't in square brackets is a gas. Each gas is the one written molecule, though some would condense or form dimers, as those of Al and Ga do strongly. Plane-wave PAW DFT, with no zero-point terms. Learned potentials proposed the structures, r²SCAN+rVV10 converged them, and any other method is a single point on those. RPBE has no dispersion term, so can put a state that dispersion binds, as it does a large adsorbed molecule, far too high. This sort missed our check against the temperatures at which chlorosilanes and TiCl₄ begin to etch fluoride powders, which tests only an order. Over 17 cases, the energy of an atom's whole removal from one flat face in r²SCAN+rVV10 put 28 of 38 like pairs (74%) in the measured order, where the mark was 75% and chance gives 50%. Those cases rest on seven slabs, and no other ligand or sort of surface was tested. With two or more ligands on the atom, one search alone can miss a far lower form. "], "members": [{"member": "1", "note": "[surface] + Sn(acac)₂ → [vacancy] + HfF₃(acac) + SnF(acac).", "r²SCAN+rVV10": 3.12, "HSE06-D3(BJ)": 2.7, "rev-vdW-DF2": 2.25, "RPBE": 0.29, "ωB97M-V": 3.16}, {"member": "2", "note": "[surface] + 2 Sn(acac)₂ → [vacancy] + HfF₂(acac)₂ + 2 SnF(acac). Its own record lists a doubt.", "r²SCAN+rVV10": 2.61, "HSE06-D3(BJ)": 2.22, "rev-vdW-DF2": 1.82, "RPBE": -0.15, "ωB97M-V": 2.63}, {"member": "3", "note": "[surface] + 3 Sn(acac)₂ → [vacancy] + HfF(acac)₃ + 3 SnF(acac). Its own record lists a doubt.", "r²SCAN+rVV10": 2.65, "HSE06-D3(BJ)": 2.3, "rev-vdW-DF2": 1.92, "RPBE": 0.08, "ωB97M-V": 2.68}, {"member": "4", "note": "[surface] + 4 Sn(acac)₂ → [vacancy] + Hf(acac)₄ + 4 SnF(acac). Its own record lists a doubt.", "r²SCAN+rVV10": 2.69, "HSE06-D3(BJ)": 2.37, "rev-vdW-DF2": 1.99, "RPBE": 0.43, "ωB97M-V": 2.65}], "agreement": {"margin": 0.03, "all methods but RPBE": {"on_each_member's_sign": {"agree": 4, "disagree": 0}, "on_each_pair's_order": {"agree": 4, "disagree": 0, "too_close_to_tell": 2}}, "all methods": {"on_each_member's_sign": {"agree": 3, "disagree": 1}, "on_each_pair's_order": {"agree": 3, "disagree": 1, "too_close_to_tell": 2}}, "HSE06-D3(BJ) against r²SCAN+rVV10": {"on_each_member's_sign": {"agree": 4, "disagree": 0}, "on_each_pair's_order": {"agree": 6, "disagree": 0}, "mean_difference": -0.37, "mean_absolute_difference_as_percent_of_the_mean_size": 13.4, "mean_absolute_difference_in_changes_between_members_as_percent_of_their_mean_size": 21.7}, "rev-vdW-DF2 against r²SCAN+rVV10": {"on_each_member's_sign": {"agree": 4, "disagree": 0}, "on_each_pair's_order": {"agree": 6, "disagree": 0}, "mean_difference": -0.772, "mean_absolute_difference_as_percent_of_the_mean_size": 27.9, "mean_absolute_difference_in_changes_between_members_as_percent_of_their_mean_size": 36.3}, "ωB97M-V against r²SCAN+rVV10": {"on_each_member's_sign": {"agree": 4, "disagree": 0}, "on_each_pair's_order": {"agree": 4, "disagree": 0, "too_close_to_tell": 2}, "mean_difference": 0.0125, "mean_absolute_difference_as_percent_of_the_mean_size": 1.2, "mean_absolute_difference_in_changes_between_members_as_percent_of_their_mean_size": 15.9}, "RPBE against r²SCAN+rVV10": {"on_each_member's_sign": {"agree": 3, "disagree": 1}, "on_each_pair's_order": {"agree": 5, "disagree": 1}, "mean_difference": -2.6, "mean_absolute_difference_as_percent_of_the_mean_size": 94.1, "mean_absolute_difference_in_changes_between_members_as_percent_of_their_mean_size": 121.0}}}]}